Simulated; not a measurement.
{"formula": "CdSe", "space_group": "R3m", "property": "effective masses", "method": {"name": "r²SCAN+rVV10 without spin–orbit coupling or phonons, as the bare bands' conductivity masses, averaged over each edge's carriers at 300 K", "program": "The DFT code and BoltzTraP2 26.3.1", "known_error": "In our tests against HSE06 with spin–orbit coupling, r²SCAN's mean masses were 8% off for the electrons of 12 semiconductors and 13% off for the holes of nine, which were mostly too light."}, "notes": ["A carrier's mass is the harmonic mean over directions.", "The distance to the next band is the least at one k-point, among the states within 0.1 eV of the edge.", "Spin–orbit coupling splits a degenerate valence top, and can make the holes' density-of-states mass lighter."], "caution": "The crystal's structure or ground state is in some doubt; see the notes after the results.", "values": {"electron_mass_mₑ": 0.1, "electron_masses_by_direction_mₑ": {"in the ab plane": 0.11, "along c": 0.1}, "electron_density_of_states_mass_mₑ": 0.099, "effective_density_of_conduction_states_at_300_K_per_cm3": 7.8e+17, "conduction_bottom_at": "Γ", "distance_to_the_next_conduction_band_eV": 1.61, "hole_mass_mₑ": 1.0, "hole_masses_by_direction_mₑ": {"in the ab plane": 0.96, "along c": 1.2}, "hole_density_of_states_mass_mₑ": 1.7, "effective_density_of_valence_states_at_300_K_per_cm3": 5.7e+19, "valence_top_at": "Γ", "distance_to_the_next_valence_band_eV": 0.0}, "measured": ["Measured on CdSe (phase not stated): electron mass 0.13 m_e (300 K, zincblende and wurtzite not distinguished).", "Measured on CdSe (P63mc): electron mass 0.13 m_e (in the basal plane, polaron mass, B parallel to c, cyclotron resonance).", "Measured on CdSe (wurtzite, P63mc): electron mass 0.13 m_e (along c).", "Measured on CdSe (phase not stated): electron mass 0.13 m_e (4 K).", "Measured on CdSe (P63mc): electron mass 0.13 m_e (in the basal plane, perpendicular mass, used for density of states).", "Measured on CdSe (P63mc): electron mass 0.13 m_e (at Γ).", "Measured on CdSe (wurtzite, P63mc): electron mass 0.13 m_e (in the basal plane, exciton Zeeman spectra).", "Measured on CdSe (P63mc): hole mass 0.6 m_e (density-of-states).", "Measured on CdSe (wurtzite, P63mc): hole mass 0.45 m_e (in the basal plane, A valence band).", "Measured on CdSe (hexagonal (C6v), P63mc): hole mass 1.1 m_e (single crystal, along c, A band).", "Measured on CdSe (P63mc): hole mass 0.6 m_e.", "Measured on CdSe (P63mc): hole mass 1.1 m_e (along c).", "Measured on CdSe (hexagonal, P63mc): hole mass 0.45 m_e (in the basal plane, 298 K)."], "structure": {"cell": {"a": 4.315, "c": 31.698}, "sites": [["Cd", "3a", 0, 0, 0], ["Cd", "3a", 0, 0, 0.2222], ["Cd", "3a", 0, 0, 0.4445], ["Se", "3a", 0, 0, 0.0835], ["Se", "3a", 0, 0, 0.3056], ["Se", "3a", 0, 0, 0.5279]], "relaxed_in": "r²SCAN+rVV10", "starting_structure": "a calculated one from the Alexandria database"}, "ground_state": {"method": "r²SCAN+rVV10", "program": "dft", "energy_above_hull_meV_per_atom": 0, "magnetic_order": "none"}, "notes_on_the_results": {"notes": ["Two bands meet at the valence top.", "The remaining notes are on the crystal's structure and ground state.", "At its size, the gap in r²SCAN+rVV10 is typically 20 to 40% too narrow, by our tests, and can be under half the real one."]}, "run_times": {"this_property": ["r²SCAN+rVV10 single point with band energies, 4 runs (6 atoms, 64 k-points): from 6 s (bands at 1 k-point) to 17 s (bands at 48 k-points) on 4 vCPUs (AMD EPYC), summing to 49 s.", "r²SCAN+rVV10 single point with band energies, 3 runs (6 atoms, 64 k-points): from 10 s (bands at 153 k-points) to 14 s (bands at 320 k-points) on 16 vCPUs (AMD EPYC), summing to 38 s.", "BoltzTraP2, band interpolation and Boltzmann transport (6 atoms, 5 bands, 325 irreducible k-points): 22 s on 4 vCPUs (AMD EPYC).", "Together these used 15 vCPU-minutes."]}}